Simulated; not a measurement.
{"formula": "Cu2InGaS4", "space_group": "I-4", "property": "point defect", "of": {"defect": "Mg on In's site"}, "method": {"name": "r²SCAN supercell at one k-point, searched from several starting structures in PBEsol, corrected for its size, and set against HSE06's band edges", "program": "VASP 6.6.1, with our DFT code for the band edges and the permittivity, and pydefect 0.10.1 for the correction", "known_error": "Twenty-four acceptors' levels were 0.26 eV from measured ones on average, and mostly too deep; formation energies were 0.5 eV off for Schottky and Frenkel pairs, nearly all in halides, and a like calculation of neutral oxygen vacancies was 0.8 eV off."}, "notes": ["Charges from +1 to −1 were calculated, in a supercell of 48 atoms whose images lie 10.1 Å apart. There, at one mean-value k-point, away from Γ, VASP relaxed six defect structures with PBEsol, and then, with r²SCAN, the best at each charge that the defect held. A relaxation stops, often at its first step in the second functional, once it is predicted to gain under 4 meV more in the first or 8 meV in the second, and that gain is counted. One that runs out of steps may have up to 50 meV left. The size correction (after Kumagai and Oba) uses a static permittivity of 10.3 to 10.9 by axis.", "Only the nearest neighbours are listed, so longer bonds may be left out.", "The remaining notes are on the crystal's structure and ground state.", "r²SCAN puts Cu's and Ag's filled d levels too high, so such a compound's gap is typically 0.6 to 1.1 eV too narrow, and can close."], "structure": {"cell": {"a": 5.416, "c": 10.839}, "sites": [["Cu", "2a", 0, 0, 0], ["Cu", "2c", 0, 0.5, 0.25], ["In", "2b", 0, 0, 0.5], ["Ga", "2d", 0, 0.5, 0.75], ["S", "8g", 0.2342, 0.2363, 0.8685]], "relaxed_in": "r²SCAN", "starting_structure": "a calculated one from the Open Quantum Materials Database"}, "values": {"host_band_gap_eV": 1.67, "stable_charges": [0, -1], "transition_levels": [{"charges": "0/-1", "above_valence_band_eV": 0.08, "below_conduction_band_eV": 1.59, "kind": "shallow acceptor"}], "formation_energy_with_fermi_level_at_valence_band_top_eV": {"0": 0.88, "-1": 0.96}, "formation_energy_with_fermi_level_in_mid_gap_eV": 0.12, "growth_for_these_energies": {"favours_the_defect": "most", "chemical_potentials_from_elements_at_0_K_eV": {"Mg": -2.69, "In": -1.24}, "in_equilibrium_with": ["solid MgS from the Materials Project", "solid Cu₂GaS₃ from Alexandria"]}}, "ground_state": {"method": "r²SCAN", "program": "our DFT code", "energy_above_hull_meV_per_atom": 4, "magnetic_order": "none"}, "notes_on_the_results": {"notes": ["Aligned by the mean electrostatic potential, HSE06's valence-band top lies 0.71 eV below r²SCAN's, and its conduction-band bottom 0.15 eV above r²SCAN's, whose gap is 0.81 eV with the supercell's settings. Unless it is said below, a deep level stays put while those edges move, so its depth changes by that edge's shift.", "The level (0/−1) is shallow: no deeper state of its hole was found by a search that began in PBEsol, and a hydrogen-like model with a calculated band mass of 0.64 free-electron masses binds it by roughly 0.079 eV.", "At a charge of −1, it has 4 S at 2.43 Å, where In had 4 S at 2.48 Å.", "These energies put the crystal 4 meV per atom above its competing phases of other formulas, which is within the functional's error, so it is taken as level with them, which narrows the chemical potentials' range or fixes them.", "With the Fermi level less than 0.71 eV below the conduction-band bottom its energy is below zero, so it would form until it had pushed the Fermi level back."]}, "run_times": {"this_property": ["Our DFT code, r²SCAN single point (8 atoms, 75 k-points): 11 s on 4 vCPUs (AMD EPYC).", "Our DFT code, HSE06 single point (8 atoms, 5×5×5 k-mesh): 37 s on 16 vCPUs (AMD EPYC).", "Our DFT code, r²SCAN single point with band energies (8 atoms, 128 k-points, bands at 4 k-points): 14 s on 4 vCPUs (AMD EPYC).", "Our DFT code, r²SCAN DFPT Γ-point phonons, permittivity and Born charges with their ground state (8 atoms, 245 k-points, further k-points of its own for the field's response): 67 s on 16 vCPUs (AMD EPYC).", "pydefect, finite-size charge corrections, 5 runs: 3 s each on 4 vCPUs (AMD EPYC), summing to 15 s.", "Its runs, timed or not, include those on the perfect crystal, and any on an element, but not those behind its hull of competing phases."]}}